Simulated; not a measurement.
{"formula": "MgFe2P2", "space_group": "I4/mmm", "property": "magnetic ordering temperature, exchange couplings and magnons", "method": {"name": "r²SCAN linear response, with a classical Monte Carlo", "program": "The DFT code and UppASD 6.0.2"}, "notes": ["The spins are turned slightly, with all the electrons free to relax, and the energy is mapped on E = −Σ J e·e over pairs of unit vectors, so a positive J favours parallel spins.", "The model leaves out anisotropy, which can hold a collinear order against a small gain.", "The Curie–Weiss temperature is much rougher than an ordering temperature, and can have the wrong sign where couplings compete.", "A coupling's neighbours are the number of such pairs that an atom of its first site has, on average.", "The remaining notes are on the crystal's structure and ground state.", "r²SCAN puts the magnetic metals Cr, Fe and Co too low in energy beside many of their compounds, so one that has been made can seem unstable, most of all where that element is among its competing phases.", "In square sheets of Fe in tetrahedra, r²SCAN gives moments that are too large, and often a gap. Real crystals with such sheets are mostly metals, with smaller moments or, as in FeSe and LiFeAs, no magnetic order.", "r²SCAN can give a metal moments that are too large, or that the real one lacks, and can choose the wrong order."], "caution": "Some of these results are doubtful; see the notes after them.", "structure": {"cell": {"a": 3.775, "c": 9.051}, "sites": [["Mg", "2a", 0, 0, 0], ["Fe", "4d", 0, 0.5, 0.25], ["P", "4e", 0, 0, 0.3754]], "relaxed_in": "r²SCAN", "starting_structure": "a calculated one from the Alexandria database"}, "values": {"neel_temperature_K": null, "mean_field_temperature_K": null, "curie_weiss_temperature_K": -404, "model_keeps_the_order": false, "magnon_bandwidth_meV": null, "mean_spins_with_what_they_induce_μB": {"Fe": 0.96}, "chief_couplings": [{"pair": "Fe–Fe", "distance_Å": 2.67, "neighbours": 2, "spins": "opposed", "J_meV": -48.7}, {"pair": "Fe–Fe", "distance_Å": 2.67, "neighbours": 2, "spins": "parallel", "J_meV": 10.3}, {"pair": "Fe–Fe", "distance_Å": 3.78, "neighbours": 4, "spins": "opposed", "J_meV": -1.3}, {"pair": "Fe–Fe", "distance_Å": 5.25, "neighbours": 4, "spins": "parallel", "J_meV": 2.3}, {"pair": "Fe–Fe", "distance_Å": 5.25, "neighbours": 4, "spins": "opposed", "J_meV": 0.0}, {"pair": "Fe–Fe", "distance_Å": 5.34, "neighbours": 2, "spins": "parallel", "J_meV": -8.9}, {"pair": "Fe–Fe", "distance_Å": 5.34, "neighbours": 2, "spins": "parallel", "J_meV": -3.5}, {"pair": "Fe–Fe", "distance_Å": 5.97, "neighbours": 4, "spins": "opposed", "J_meV": -0.9}, {"pair": "Fe–Fe", "distance_Å": 5.97, "neighbours": 4, "spins": "parallel", "J_meV": -0.6}, {"pair": "Fe–Fe", "distance_Å": 7.49, "neighbours": 8, "spins": "parallel", "J_meV": 0.6}, {"pair": "Fe–Fe", "distance_Å": 7.49, "neighbours": 8, "spins": "opposed", "J_meV": -0.1}]}, "ground_state": {"method": "r²SCAN", "program": "dft", "energy_above_hull_meV_per_atom": 76, "magnetic_order": "antiferromagnetic"}, "notes_on_the_results": {"notes": ["The state that began with all its spins parallel has lost its moments, and lies 7.9 meV per spin above this order in r²SCAN, which is far less than parallel spins do in the model. So its spins don't follow the model, and none of these values can be relied on.", "In this calculation it is a metal.", "All of one atom's couplings add up to: Fe +120 meV. In such a sum each counts as positive where it favours this order. The model fades them out between 12 and 24 Å, and each sum is of the faded ones, though the chief couplings are given whole. Pairs that the crystal's symmetry relates have different couplings in this order, which no Heisenberg model on a rigid lattice would give. One cause may be that the order strains the cell, so that the pairs' lengths differ from those listed by up to 0.07 Å. The couplings are therefore averaged for all but the magnons, and then add up to: Fe −17.2 meV. In the model, parallel spins lie 44 meV per spin above this order, with the structure held.", "Cooled in UppASD, the model ends in another collinear order, 43 meV per spin below this order. In that state the Fe–Fe pairs at 2.67 Å that are parallel in this order have a mean cosine of −1.00, and the Fe–Fe pairs at 3.78 Å that are opposed in this order have a mean cosine of +1.00.", "In a classical Monte Carlo (UppASD) the cooled state orders at 159 K, against 263 K in mean field. Since that state isn't the collinear order that was calculated, neither of its temperatures is given as a value. Couplings from small turns may not hold so far from the calculated order, so they suggest only that turning some spins would lower it. Moments this small change their size as they turn, which the model leaves out, so the temperatures may be wrong by a factor of two or more.", "The response is on a k-mesh of 720 points, with a smearing of 0.1 eV.", "A metal's distant couplings converge slowly. In our test on 142 metals of up to 16 atoms, by the force theorem, a k-mesh 1.5 times as fine, with the couplings faded out by 36 Å, changed the mean-field temperature by a median 1%. It changed those stiffnesses and magnon speeds that we would give as values by a median 3%, and one in ten by over 14%, and it reversed the order's stability against small turns in 9 of the metals.", "The remaining notes are on the crystal's structure and ground state.", "In its magnetic order, a distortion strains the crystal by up to 1.3%, which is averaged out in the structure that is given."]}, "run_times": {"this_property": ["r²SCAN single point (10 atoms, 5×5×5 k-mesh, spin-polarised, light settings): 5 s on 4 vCPUs (AMD EPYC).", "r²SCAN single point with exchange couplings (10 atoms, 720 k-points, spin-polarised): 13 min on 8 vCPUs (Intel Xeon).", "UppASD, classical Heisenberg Monte Carlo temperature scan with the model's ground state and spin waves (4 spins and 3,584 couplings per cell, supercells of some thousands of spins): 9.6 min on 4 vCPUs (Intel Xeon).", "Together these used 2.4 vCPU-hours."]}}